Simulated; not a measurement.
{"formula": "VPd9Al2", "space_group": "P4/mmm", "property": "magnetocrystalline anisotropy and orbital moments", "method": {"name": "r²SCAN with spin–orbit coupling, in the projected form, by second variation, summed by tetrahedra", "program": "dft", "known_error": "On 20 ferromagnetic metals in our tests, given their measured structures and orders, it had the measured easy direction for 16 and the anisotropy constant within a factor of two for 10, but another order can reverse its sign. r²SCAN has no unique form for spins that can tilt. On 60 random magnets with small cells, in the DFT code but with smearing, older PAW data and coarser k-meshes, the spin–orbit part in its multicollinear form, which we trust less, differed from the projected form's by a median of 21%, and had the other sign for 6. In the projected form, second variation came within 10% of self-consistent runs for 56 of the 58 of those that had both."}, "notes": ["In the calculated order, spins are opposed in all of the V–V pairs at 3.87 Å and in none at 5.47 Å. The real crystal's pattern can be another.", "The anisotropy is for 0 K, and includes the dipolar energy. We haven't tested the orbital moments against measurements.", "The remaining notes are on the crystal's structure and ground state.", "r²SCAN can give a metal moments that are too large, or that the real one lacks, and can choose the wrong order."], "values": {"anisotropy_constant_MJ_per_m3": -0.04, "anisotropy_energy_meV_per_magnetic_atom": -0.043, "easy_plane_at_right_angles_to": "c", "direction_is_clear_of_the_k_point_error": false, "orbital_moments_μB": {"spins along c": {"V": 0.013}, "spins along a": {"V": 0.011}}}, "structure": {"cell": {"a": 3.867, "c": 11.619}, "sites": [["V", "1a", 0, 0, 0], ["Pd", "1c", 0.5, 0.5, 0], ["Pd", "2e", 0, 0.5, 0.5], ["Pd", "2h", 0.5, 0.5, 0.3319], ["Pd", "4i", 0, 0.5, 0.1643], ["Al", "2g", 0, 0, 0.3384]], "relaxed_in": "r²SCAN", "starting_structure": "a calculated one, made by putting other elements into a structure from the Materials Project or the Crystallography Open Database and relaxing it with the learned potential PET-OMat"}, "ground_state": {"method": "r²SCAN", "program": "dft", "energy_above_hull_meV_per_atom": 16, "magnetic_order": "antiferromagnetic"}, "notes_on_the_results": {"notes": ["Spin–orbit coupling is added to the collinear state by second variation. In r²SCAN the spin moments within atomic spheres are V ±1.36 μB.", "The spins come out lying in the plane at right angles to c. Along c they cost 0.043 meV per magnetic atom more, so K = −0.040 MJ/m³, to within about 0.025 from the k-points and how they are summed. K is too near its error, so which direction is easier isn't settled.", "In meV per magnetic atom, the energy along a less that along c is made of −0.042 from spin–orbit coupling in second variation with smearing, −0.005 from removing the smearing and +0.004 from the dipolar fields between the atoms (without a sample's shape). Half the change in each element's spin–orbit energy is V +0.019, Pd −0.069, Al +0.000. That splits what two elements cause together equally between them, and would add up to the first part if second order were exact.", "Orbital moments are means over a site's atoms, projected on orthogonalised (Löwdin) atomic orbitals, in second variation, and positive where parallel to the atom's spin.", "The dipolar part is summed over the spin density of the run without spin–orbit coupling. It leaves out each atom's field on itself, taking an atom to be all the points that lie nearest to it.", "In its projected form, r²SCAN sees the spin density only along the direction that is being tested, so a tilt of the spins away from that direction has no exchange field.", "By the DFT code's own check, the state without spin–orbit coupling may be unstable. No lower one was sought, and it could have another anisotropy.", "The finest k-mesh has 1,024 points. The directions' energies are summed on it by tetrahedra, which have no smearing but converge more slowly with the k-mesh. The density, the spin and orbital moments and the elements' shares have a Gaussian smearing of 0.1 eV. The PAW data and the cutoff, of 429 eV, are the defaults of the DFT code."]}, "run_times": {"this_property": ["r²SCAN single point (24 atoms, 128 k-points, spin-polarised): 39 s on 8 vCPUs (Intel Xeon).", "NumPy and SciPy, dipolar sum over the spin density: 7 s on 8 vCPUs (Intel Xeon).", "r²SCAN single point with force-theorem magnetic anisotropy, continued from the converged state, 2 runs (24 atoms, 128 k-points, spin-polarised): 74 s and 3.5 min (1,024-point k-mesh for the non-self-consistent bands) on 8 vCPUs (Intel Xeon).", "Together these used 44 vCPU-minutes."]}}